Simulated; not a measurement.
{"formula": "K2S5", "space_group": "P2_12_12_1", "property": "Seebeck coefficient against doping and temperature", "of": {"carriers": "electrons"}, "method": {"name": "Boltzmann equation at a constant relaxation time, on r²SCAN's bands with spin–orbit coupling and without rVV10", "program": "The DFT code and BoltzTraP2 26.3.1", "known_error": "In our only tests with gaps over 1 eV in r²SCAN, on three oxides and TiCoSb, whose gaps reach 2.2 eV, it fell short of all 14 measured coefficients, typically by a third. Our checks add no k-points between the lines that a note describes, so a value can occasionally be off by several times what they show, above all where many bands cross near an edge, as in a supercell."}, "notes": ["Each mass is that of one parabolic band with as many electrons and the same conductivity or Seebeck coefficient.", "The values without an axis are for grains of all orientations side by side.", "While one sign of carrier conducts, the coefficient depends on how the relaxation time changes with energy, and not on its length. The second set of values has scattering in proportion to the density of states, which in doped crystals missed measurements by more, nearly always falling short, and sometimes had the wrong sign.", "The highest power factor is sought among the dopings of 10¹⁷ to 10²¹ per cm³ that give the coefficient the carriers' own sign, and leave the Fermi level within 0.5 eV of the gap.", "Doping only moves the Fermi level in the static crystal's bands, which is crude at 10²¹ per cm³. Phonon drag and polarons are left out, and whether the crystal can be so doped or so heated isn't calculated.", "The remaining notes are on the crystal's structure and ground state.", "The gap in r²SCAN+rVV10 is typically 20 to 30% too narrow, by our tests."], "caution": "The crystal's structure or ground state is in some doubt; see the notes after the results.", "values": {"net_doping_per_cm3": [1e+18, 1e+19, 1e+20, 1e+21], "seebeck_coefficient_microvolt_per_K": {"300 K": [-596, -399, -213, -61], "600 K": [-683, -484, -288, -104], "900 K": [-721, -523, -325, -131]}, "seebeck_coefficient_with_scattering_by_density_of_states_microvolt_per_K": {"300 K": [-530, -334, -157, -26], "600 K": [-630, -433, -239, -65], "900 K": [-679, -480, -284, -97]}, "seebeck_coefficient_by_axis_microvolt_per_K": {"a": {"300 K": [-586, -389, -200, -45], "600 K": [-666, -468, -272, -91], "900 K": [-709, -510, -313, -123]}, "b": {"300 K": [-598, -402, -223, -93], "600 K": [-716, -518, -323, -138], "900 K": [-756, -558, -360, -164]}, "c": {"300 K": [-601, -404, -215, null], "600 K": [-675, -477, -280, null], "900 K": [-707, -509, -310, -112]}}, "conductivity_over_relaxation_time_1e18_per_ohm_m_s": {"300 K": [0.017, 0.17, 1.6, 13], "600 K": [0.014, 0.14, 1.3, 11], "900 K": [0.011, 0.11, 1.1, 9.2]}, "conductivity_over_relaxation_time_by_axis_1e18_per_ohm_m_s": {"a": {"300 K": [0.014, 0.14, 1.3, 8.2], "600 K": [0.0099, 0.098, 0.94, 6.8], "900 K": [0.0075, 0.074, 0.72, 5.6]}, "b": {"300 K": [0.01, 0.1, 0.95, 10], "600 K": [0.0097, 0.097, 0.96, 9.8], "900 K": [0.0093, 0.093, 0.92, 9.0]}, "c": {"300 K": [0.028, 0.27, 2.6, null], "600 K": [0.022, 0.22, 2.1, null], "900 K": [0.017, 0.17, 1.6, 13]}}, "undoped_seebeck_coefficient_microvolt_per_K": {"900 K": -689}, "undoped_seebeck_coefficient_with_scattering_by_density_of_states_microvolt_per_K": {"900 K": -882}, "undoped_seebeck_coefficient_by_axis_microvolt_per_K": {"a": {"900 K": -180}, "b": {"900 K": -622}, "c": {"900 K": -1110}}, "undoped_conductivity_over_relaxation_time_1e18_per_ohm_m_s": {"900 K": 4.9e-05}, "undoped_conductivity_over_relaxation_time_by_axis_1e18_per_ohm_m_s": {"a": {"900 K": 4.4e-05}, "b": {"900 K": 4.3e-05}, "c": {"900 K": 6e-05}}, "undoped_carriers_of_each_sign_per_cm3": {"900 K": 3500000000000000.0}, "fermi_level_above_the_conduction_band_bottom_eV": {"300 K": [-0.11, -0.05, 0.01, 0.14], "600 K": [-0.29, -0.17, -0.05, 0.12], "900 K": [-0.49, -0.31, -0.13, 0.09]}, "conductivity_mass_in_electron_masses": {"300 K": [1.6, 1.6, 1.7, 2.2], "600 K": [2.0, 2.1, 2.1, 2.6], "900 K": [2.5, 2.5, 2.6, 3.1]}, "seebeck_mass_in_electron_masses": {"300 K": [2.2, 2.2, 2.3, 2.1], "600 K": [2.2, 2.2, 2.2, 1.9], "900 K": [1.9, 1.9, 1.9, 1.7]}, "highest_power_factor_over_relaxation_time_1e10_W_per_m_K2_s": {"300 K": 8.3, "600 K": 15, "900 K": 18}, "doping_at_that_power_factor_per_cm3": {"300 K": 3e+20, "600 K": 4e+20, "900 K": 5e+20}, "seebeck_coefficient_at_that_power_factor_microvolt_per_K": {"300 K": -147, "600 K": -175, "900 K": -185}, "gap_of_these_bands_eV": 1.94}, "structure": {"cell": {"a": 6.388, "b": 6.597, "c": 16.879}, "sites": [["K", "4a", 0.0832, 0.2466, 0.1611], ["K", "4a", 0.1148, 0.4155, 0.512], ["S", "4a", 0.0548, 0.7497, 0.159], ["S", "4a", 0.055, 0.6137, 0.801], ["S", "4a", 0.0744, 0.363, 0.8754], ["S", "4a", 0.087, 0.9175, 0.5216], ["S", "4a", 0.2462, 0.838, 0.8488]], "relaxed_in": "r²SCAN+rVV10", "starting_structure": "a calculated one from the Materials Project"}, "ground_state": {"method": "r²SCAN+rVV10", "program": "dft", "energy_above_hull_meV_per_atom": 0, "magnetic_order": "none"}, "notes_on_the_results": {"notes": ["The bands have a gap of 1.94 eV, against a gap of 1.94 eV without spin–orbit coupling.", "The sums count the calculated bands' states within 1.2 eV of the band edges, with BoltzTraP2's limit on the Fermi function's argument (fd._FD_XMAX) set to 60. For the second set, our script finds the mean squared velocity at each energy in bins of 0.005 meV, on up to eight randomly shifted k-meshes.", "BoltzTraP2 interpolated the bands from 504 k-points that symmetry leaves distinct, and misses further points near the edges by about 1 meV. The crystal's lattice planes lie up to 16.9 Å apart, so each k-point near a band edge was put on a line of 16 across the zone, at right angles to those planes. As a check, the sums were repeated with lines of half as many, and with a Fourier series that is smoother from one line to the next, each time with other random shifts. That changes the given tables of Seebeck coefficients and conductivities by 5% or less, with a coefficient's size taken as at least 86 μV/K and at most 500. Any that it changes by over 5%, or doesn't give, is null, as is an axis's coefficient wherever its conductivity is. So is any mass or power factor that rests on one, or itself changes by over 10%, or whose best doping isn't settled.", "The undoped values hang on the gap, and the coefficient above all on the assumption that electrons and holes have the same relaxation time. At 900 K they hold only for a perfect crystal, since a real one's defects can outnumber so few carriers. At 300 and 600 K so few carriers cross the gap that they aren't given.", "The remaining notes are on the crystal's structure and ground state.", "Only estimates put some other structures of this formula higher, so one may still be lower. They rest partly on a stored DFT result in the DFT code's r²SCAN, shifted by a fit to the scale of the DFT code's r²SCAN+rVV10, and partly on a structure that a learned potential relaxed, and DFT didn't."]}, "run_times": {"this_property": ["r²SCAN single point (28 atoms, 18 k-points): 27 s on 4 vCPUs (AMD EPYC).", "r²SCAN single point (28 atoms, 60 k-points): 17 s on 16 vCPUs (AMD EPYC).", "r²SCAN single point with band energies, 2 runs (28 atoms, 18 k-points): 14 s (bands at 12 k-points) and 34 s (bands at 38 k-points) on 16 vCPUs (AMD EPYC).", "r²SCAN+SOC single point with band energies, 3 runs (28 atoms, 18 k-points): from 64 s (bands at 18 k-points) to 3.9 min (bands at 91 k-points) on 16 vCPUs (Intel Xeon), summing to 7.2 min.", "r²SCAN+SOC single point with band energies, 2 runs (28 atoms, 18 k-points): 9.4 min (bands at 200 k-points) and 12 min (bands at 199 k-points) on 16 vCPUs (Intel Xeon).", "BoltzTraP2, band interpolation and Boltzmann transport, 3 runs (28 atoms, 36 bands): from 17 s (263 irreducible k-points) to 31 s (504 irreducible k-points) on 4 vCPUs (AMD EPYC), summing to 79 s.", "Together these used 8.0 vCPU-hours."]}}